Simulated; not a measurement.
{"formula": "Gd2Nb3Ge4", "space_group": "Pnma", "property": "altermagnetism and spin splitting", "method": {"name": "r²SCAN", "program": "The DFT code and BoltzTraP2 26.3.1", "known_error": "Its classing of a given order agreed with a second analysis for all 137 antiferromagnets in our tests, and r²SCAN overstated the largest splitting by 40% in the one metal that we set against photoemission (Yang et al., arXiv:2405.12575)."}, "notes": ["The remaining notes are on the crystal's structure and ground state.", "r²SCAN can choose the wrong magnetic order in a metal."], "caution": "Some of these results are doubtful; see the notes after them.", "values": {"is_altermagnet": true, "largest_spin_moment_within_a_sphere_μB": 7.07, "wave_type": "d", "mean_splitting_in_the_top_1_eV_of_filled_states_eV": 0.019, "mean_splitting_in_the_bottom_1_eV_of_empty_states_eV": 0.031, "largest_splitting_in_those_filled_states_eV": 0.114, "largest_spin_polarisation_of_a_current_percent": null, "is_clearly_below_other_sorts_of_order": false, "best_other_order_less_best_altermagnet_meV_per_magnetic_atom": -0.1}, "structure": {"cell": {"a": 7.023, "b": 13.586, "c": 7.212}, "sites": [["Gd", "8d", 0.0019, 0.0954, 0.1731], ["Nb", "4c", 0.1641, 0.25, 0.514], ["Nb", "8d", 0.1595, 0.6274, 0.3277], ["Ge", "4c", 0.0399, 0.25, 0.8773], ["Ge", "4c", 0.3049, 0.25, 0.1332], ["Ge", "8d", 0.1719, 0.0422, 0.5399]], "relaxed_in": "r²SCAN", "starting_structure": "a calculated one from the Materials Project"}, "ground_state": {"method": "r²SCAN", "program": "dft", "energy_above_hull_meV_per_atom": 0, "magnetic_order": "antiferromagnetic", "kind_of_order_is_decided_in_this_method": false}, "notes_on_the_results": {"notes": ["In the calculated order, spins are parallel out to 3.68 Å, and opposed in all of the Gd–Gd pairs at 4.20 Å and in none at 5.38 Å. The real crystal's pattern can be another.", "It is an altermagnet, of d-wave type. No translation or inversion takes one spin's atoms to the other's, but a twofold screw rotation does. So the two spins' bands are split, with a sign that changes across two surfaces through Γ. Of the orders that were searched, the best that isn't an altermagnet lies within 4 meV per Gd of it, which is too close to rank. That compares the best order of each sort on the structure and k-points of the search's rougher runs, and so leaves out what each gains by relaxing. An order that alternates from cell to cell is no altermagnet. For each of the 7 distinct ways to double the cell, the one that is most like this order was also run, with no atom moved from this order's own relaxed structure. The lowest of those, which alternates across the (010) planes, lies within 4 meV per Gd of it, which is too close to rank. The energy that is given for the best other order counts the lowest of the doubled cells too.", "The splittings leave out spin–orbit coupling, and are between each band and the same band of the other spin at its k-point. A mean splitting is over a mesh of 251 k-points that is skewed to keep off the planes where symmetry allows no splitting. The largest splitting found in the top 1 eV of the filled states is 0.11 eV, between −0.23 and −0.11 eV from the Fermi level, at a point near k = (0.22, 0.1, 0.16). Bands are paired in order of energy, which understates a splitting where they cross. By BoltzTraP2, at 300 K and with one relaxation time for both spins, a current is polarised by 3% at most, which is less than the k-mesh resolves. Here k is in the reciprocal axes of the conventional cell.", "The remaining notes are on the crystal's structure and ground state.", "The magnetic order is undecided, since the lowest states are too close to rank with confidence."]}, "run_times": {"this_property": ["r²SCAN single point with band energies (36 atoms, 144 k-points, bands at 125 k-points, spin-polarised): 3.7 min on 16 vCPUs (AMD EPYC).", "BoltzTraP2, band interpolation and Boltzmann transport for one spin (36 atoms, 14 bands, 102 irreducible k-points): 4 s on 16 vCPUs (AMD EPYC).", "r²SCAN single point, 8 runs (spin-polarised): from 63 s to 5.0 min (both of those: 72 atoms, 32 k-points) on 16 vCPUs, summing to 23 min.", "Together these used 7.1 vCPU-hours."]}}